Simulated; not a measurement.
{"title": "ClF₃ breaking its Cl–F bond, on bare Ni(100)", "sort": "an etchant's dissociation", "process": "chemical etching, by neutral molecules or atoms in a vacuum, with no ions, light or solvent", "equation": "the surface + ClF₃(g) → Cl (on 4 Ni) + 3 F (each on 2 Ni)", "notation": "A star marks an atom that is bound to the rest of the solid, a dot a dangling bond, and (g) one molecule or atom in the gas.", "surface": "bare Ni(100).", "molecules": ["ClF₃, chlorine trifluoride"], "series": [{"series": "A molecule breaks one of its bonds on a bare surface (the surface: bare Ni(100))", "what_changes": "the etchant", "here": "ClF₃"}, {"series": "A molecule breaks one of its bonds on a bare surface (the etchant: ClF₃)", "what_changes": "the surface and its site", "here": "bare Ni(100)"}], "method": {"slab": "The slab was cut from the bulk crystal, with 4 atomic layers. The lowest 2 are held at the bulk's places. For this record DFT relaxed all but the 32 held atoms of the slab's 64 (Ni₆₄), in a periodic cell of 9.80 by 9.80 Å at 90° (0.96 nm²) that is 25 Å high.", "dft": "Plane-wave PAW DFT, with a cutoff of 570 eV (around which the plane waves fade out), a 3×3 mesh of k-points centred on Γ, Gaussian smearing of 0.2 eV and a dipole correction. Each gas is one molecule in a box, at the same cutoff. Structures were converged on r²SCAN+rVV10's own forces, to 0.03 eV/Å unless a doubt says otherwise, by our optimiser, in which a learned potential only chooses the next point. Each energy is then a single point with a search for lower electronic states, magnetic ones included. That search keeps the metal's magnetic order.", "search": "Paths were searched with the potential PET-MAD (PET-MAD-S 1.6, learned from r²SCAN without spin), with D3(BJ) added. From 6 choices of reacting atoms it relaxed 80 poses with the bonds half made, tried to climb from 1 of them to saddles, and drove the bonds from 10 other starts, and found 10 paths, repeats included. The choices were of these sorts: with only F drawn to Ni; with F drawn to Ni and Cl to Ni. One of the lowest paths was then tried in DFT. A lower path, or another reaction altogether, may exist. Any barrier between the gas and the path's start wasn't searched for in DFT. Beside those counts, a second search from 21 new starts, with another learned potential, offered DFT no further path. The lowest product was sought from poses of the whole gas, and then by 929 relaxations in another learned potential, with the fragments set down at random sites or as in like cases' products. DFT relaxed none of the forms that those searches gave.", "zero_point_terms": "They are harmonic, from the vibrations of 5 atoms at and around the reacting bonds, with all the others held.", "warnings": "The optimiser's points go through the program's interface for dynamics, which can warn of a trajectory's energy whenever the search jumps to an unrelated structure. A real change of electronic state at a given structure shows against its single point, and is then listed as a doubt."}, "known_errors": ["This sort of step hasn't been checked against measurements. Where 17 saddles from the same search were set against experiments, mostly for small molecules on silicon and metals, r²SCAN+rVV10's energy from the gas was off by 0.38 eV on average (70% of their mean size), and too low in 16. In a related check of 14 measured bonds of H, O, Cl and I atoms to metals, r²SCAN+rVV10 overbound by a mean 12% (28% in the four with a halogen), where RPBE erred by 5%.", "In a random 44 steps with a whole barrier, a harder search from another seed moved that by a mean 0.04 eV (3%), and lowered no highest saddle by over 0.05 eV, but in two it found only a barrier 0.3 or 0.5 eV (5 or 48%) higher. Of eight with a partial or stray path, it lowered one by 1.05 eV (75% of those barriers' mean). Of 11 with no barrier, it gave a saddle in one. ", "Energies are electronic ones, extrapolated to no smearing, with no zero-point, thermal or entropy terms and no spin–orbit coupling. They hold for this slab and coverage, and the slab's size wasn't varied for this case."], "doubts": ["Some of these results are doubtful; see the notes after them."], "reacting_bonds": {"mechanism_searched": "One Cl–F bond parts. The halves were drawn towards open atoms of the surface, but are free to end anywhere, or to part further.", "site_and_mechanism": "with only F drawn to Ni", "bonds_to_break": ["F66–Cl65"], "pairs_that_the_search_drew_together": ["Ni49–F66"]}, "outcome": "No barrier was found along this path. DFT followed it downhill to the reacted state. It starts 0.18 eV below the reactants apart, with the gas's nearest atom 3.2 Å from one of the surface's. A separate search gave no usable product with just one of the gas's bonds parted.", "values": [{"quantity": "barrier from the path's start to its end", "definition": "No saddle was found, in r²SCAN+rVV10. The other methods didn't test that.", "eV": {"r²SCAN+rVV10": 0.0}}, {"quantity": "reaction energy", "definition": "The energy of the path's end less that of the reactants apart. It's negative where the step releases energy. The product is the minimum in which this path ends, and may not be the lowest.", "eV": {"r²SCAN+rVV10": -11.6, "rev-vdW-DF2": -9.52, "RPBE": -8.41}, "zero_point_term_to_add_eV": {"r²SCAN+rVV10": 0.0}}], "notes": ["A separate search over sites and conformers found no product of this equation alone that lies more than 0.05 eV below this path's."], "states": {"about": "All of these are r²SCAN+rVV10's, unless a key names another method. An atom's number is its place in the cell, and a bonded neighbour is any atom within about 1.3 times the sum of the covalent radii, which at a saddle can be a mere contact. Energies count from the surface before the step, with any arriving gas far away. Atoms' moments are Hirshfeld's. Where a molecule has no bound empty level, its LUMO is a state of its box. A d band's centre is taken from 10 eV below the Fermi level to 5 eV above. The dipole is the whole cell's, and is positive where its positive end is on top.", "in_order": [{"state": "the surface before the step", "is": "a minimum", "bonded_neighbours_Å": {"Ni49": "8 Ni at 2.41 to 2.45"}, "bader_charges_e": {"Ni49": -0.01}, "moments_muB": {"cell": 48.78, "Ni49": 0.77}, "work_function_eV": 5.03, "d_band_centres_from_the_fermi_level_eV": {"Ni49": -1.77}, "cell's_moment_by_method_muB": {"r²SCAN+rVV10": 48.8, "rev-vdW-DF2": 42.5, "RPBE": 43.7}, "dipole_e_Å": 0.0}, {"state": "the arriving gas", "is": "a molecule of ClF₃", "lengths_Å": {"F66–Cl65": 1.71}, "bonded_neighbours_Å": {"Cl65": "F67 1.61, F66 1.71, F68 1.71", "F66": "Cl65 1.71"}, "bader_charges_e": {"Cl65": 1.31, "F66": -0.47}, "homo_lumo_gap_eV": {"r²SCAN+rVV10": 3.45}}, {"state": "the path's start", "is": "no minimum, but the point from which DFT's free relaxation began, as the potential's search placed it", "energy_eV": -0.18, "lengths_Å": {"F66–Cl65": 1.75, "Ni49–F66": 3.2}}, {"state": "the path's end", "is": "a minimum", "energy_eV": -11.6, "lengths_Å": {"F66–Cl65": 3.49, "Ni49–F66": 3.0}, "bonded_neighbours_Å": {"Ni49": "Cl65 2.36, 8 Ni at 2.39 to 2.56", "Cl65": "Ni50 2.35, Ni49 2.36, Ni62 2.36, Ni61 2.36", "F66": "Ni54 1.91, Ni53 1.91"}, "bader_charges_e": {"Ni49": 0.17, "Cl65": -0.51, "F66": -0.68, "sum over the atoms from the gas": -2.56}, "moments_muB": {"cell": 49.86, "Ni49": 0.78, "Cl65": 0.08, "F66": 0.06}, "work_function_eV": 5.63, "dipole_e_Å": -0.31, "other_bonds_since_the_reactants": "Ni49–Cl65, Ni50–Cl65, Ni53–F66, Ni54–F66, Ni57–F68, Ni58–F68, Ni60–F67, Ni61–Cl65 and 2 more formed, and Cl65–F67 and Cl65–F68 parted"}]}, "structures": {"about": "Positions in Å of the reacting groups and the atoms that hold them, with the vacuum along +z. The minima and saddles are r²SCAN+rVV10's. The slab is periodic in its plane, so two bonded atoms may be printed a cell apart.", "the path's start": "Ni49 4.90 4.90 11.19; Ni50 4.90 7.36 11.18; Ni53 7.35 4.90 11.17; Ni54 7.35 7.35 11.17; Ni57 0.00 4.90 11.17; Ni58 0.00 7.35 11.17; Ni60 0.00 2.45 11.17; Ni61 2.45 4.90 11.17; Ni62 2.45 7.35 11.17; Ni64 2.45 2.45 11.17; Cl65 3.77 5.24 15.94; F66 4.44 5.33 14.33; F67 5.25 5.75 16.51; F68 3.23 5.19 17.56", "the path's end": "Ni49 4.89 4.84 11.19; Ni50 4.90 7.41 11.20; Ni53 7.33 4.83 11.26; Ni54 7.34 7.41 11.26; Ni57 0.00 4.88 11.24; Ni58 0.02 7.41 11.26; Ni60 -0.07 2.43 11.27; Ni61 2.46 4.88 11.17; Ni62 2.46 7.40 11.19; Ni64 2.52 2.43 11.26; Cl65 3.69 6.13 12.76; F66 7.18 6.12 12.65; F67 1.23 2.49 12.68; F68 0.21 6.12 12.66"}, "notes_on_the_results": {"doubts": ["By the path's end, Cl65–F67 and Cl65–F68 parted too. The search didn't ask for that, and the energies include it."]}, "run_times": ["search for the step's paths with the learned potential PET-MAD and D3(BJ) (68 atoms): 488 s on 16 vCPUs (AMD EPYC).", "starts for a second search with the learned potential PET-MAD and D3(BJ) (68 atoms): 371 s on 8 vCPUs (AMD EPYC).", "searches for saddles and their ends with a learned potential, and not DFT (68 atoms): 23 s on one shared H100.", "r²SCAN+rVV10 relaxation, with the learned potential PET-MAD choosing the steps (64 atoms): 3,086 s on 16 vCPUs (Intel Xeon).", "r²SCAN+rVV10 single point, with a search for lower electronic states, 3 runs (64 to 68 atoms): 935 to 2,910 s each on 16 vCPUs (AMD EPYC, AMD EPYC 9755).", "r²SCAN+rVV10 relaxation of a molecule in the DFT code, with the learned potential PET-MAD choosing the steps (4 atoms): 16 s on 8 vCPUs (AMD EPYC).", "r²SCAN+rVV10 single point of a molecule in the DFT code, with a search for lower electronic states (4 atoms): 16 s on 8 vCPUs (AMD EPYC).", "r²SCAN+rVV10 search for saddles and their ends in the DFT code, with the learned potential PET-MAD choosing the steps (68 atoms): 9,081 s on 16 vCPUs (AMD EPYC).", "search for the lowest product with the learned potential PET-MAD and D3(BJ) (68 atoms): 288 s on 16 vCPUs (AMD EPYC).", "first guesses at the step's saddles with the learned potential PET-MAD and D3(BJ) (68 atoms): 338 s on 16 vCPUs (AMD EPYC).", "relaxations with a learned potential, and not DFT (68 atoms): 48 s on one shared H100.", "rev-vdW-DF2 single point of a molecule in the DFT code, with a search for lower electronic states (4 atoms): 15 s on 8 vCPUs (AMD EPYC).", "RPBE single point of a molecule in the DFT code, with a search for lower electronic states (4 atoms): 6 s on 8 vCPUs (AMD EPYC).", "rev-vdW-DF2 single point, with a search for lower electronic states, 2 runs (64 to 68 atoms): 229 to 413 s each on 16 vCPUs (AMD EPYC, Intel Xeon).", "RPBE single point, with a search for lower electronic states, 2 runs (64 to 68 atoms): 263 to 610 s each on 16 vCPUs (Intel Xeon).", "r²SCAN+rVV10 force constants by finite differences in the DFT code, 2 runs (64 to 68 atoms): 2,246 to 4,335 s each on 16 vCPUs (AMD EPYC, Intel Xeon).", "r²SCAN+rVV10 force constants by finite differences in the DFT code (4 atoms): 137 s on 8 vCPUs (Intel Xeon)."]}